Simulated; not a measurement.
{"formula": "NiP3O9", "space_group": "Pccn", "property": "altermagnetism and spin splitting", "method": {"name": "r²SCAN+U (U = 2.4 eV on Ni)", "program": "dft", "known_error": "Its classing of a given order agreed with a second analysis for all 137 antiferromagnets in our tests, and r²SCAN overstated the largest splitting by 40% in the one metal that we set against photoemission (Yang et al., arXiv:2405.12575)."}, "notes": ["In the calculated order, spins are opposed in all of the Ni–Ni pairs at 5.68 Å and in none at 6.13 Å. The real crystal's pattern can be another.", "The remaining notes are on the crystal's structure and ground state.", "In our tests on oxides, the gap in r²SCAN with a U missed measured ones by 0.5 eV on average, and was about as often too wide as too narrow.", "r²SCAN+U can choose the wrong magnetic order, or give one to a crystal that really has none."], "structure": {"cell": {"a": 6.326, "b": 10.496, "c": 9.435}, "sites": [["Ni", "4a", 0, 0, 0], ["P", "4c", 0.25, 0.25, 0.075], ["P", "8e", 0.1362, 0.6329, 0.7872], ["O", "4d", 0.25, 0.75, 0.2092], ["O", "8e", 0.0916, 0.1908, 0.6846], ["O", "8e", 0.1135, 0.5243, 0.6844], ["O", "8e", 0.1507, 0.1523, 0.9809], ["O", "8e", 0.2425, 0.6004, 0.9221]], "relaxed_in": "r²SCAN+U (U = 2.4 eV on Ni)", "starting_structure": "a calculated one from the Alexandria database"}, "values": {"is_altermagnet": true, "largest_spin_moment_within_a_sphere_μB": 1.15, "wave_type": "d", "mean_splitting_in_the_top_1_eV_of_filled_states_eV": 0.016, "mean_splitting_in_the_bottom_1_eV_of_empty_states_eV": 0.13, "largest_splitting_in_those_filled_states_eV": 0.191, "is_clearly_below_other_sorts_of_order": true, "best_other_order_less_best_altermagnet_meV_per_magnetic_atom": 2.1}, "ground_state": {"method": "r²SCAN+U", "program": "dft", "energy_above_hull_meV_per_atom": 48, "magnetic_order": "antiferromagnetic"}, "notes_on_the_results": {"notes": ["It is an altermagnet, of d-wave type. No translation or inversion takes one spin's atoms to the other's, but a twofold screw rotation does. So the two spins' bands are split, with a sign that changes across two surfaces through Γ. Of the orders that were searched, the best that isn't an altermagnet lies 2.1 meV per Ni higher. That compares the best order of each sort on the structure and k-points of the search's rougher runs, and so leaves out what each gains by relaxing. An order that alternates from cell to cell is no altermagnet. For each of the 7 distinct ways to double the cell, the one that is most like this order was also run, with no atom moved from this order's own relaxed structure. The lowest of those, which alternates across the (001) planes, lies 2.1 meV per Ni higher. The energy that is given for the best other order counts the lowest of the doubled cells too.", "The splittings leave out spin–orbit coupling, and are between each band and the same band of the other spin at its k-point. A mean splitting is over a mesh of 251 k-points that is skewed to keep off the planes where symmetry allows no splitting. The largest splitting found in the top 1 eV of the filled states is 0.19 eV, between −0.38 and −0.19 eV from the valence top, at a point near k = (0.24, 0.27, 0.38). Bands are paired in order of energy, which understates a splitting where they cross. Here k is in the reciprocal axes of the conventional cell."]}, "run_times": {"this_property": ["r²SCAN+U single point with band energies (52 atoms, 60 k-points, bands at 125 k-points, spin-polarised): 88 s on 16 vCPUs (AMD EPYC).", "r²SCAN+U single point, 8 runs (spin-polarised): from 24 s to 77 s (both of those: 104 atoms, 16 k-points) on 16 vCPUs, summing to 6.0 min.", "Together these used 2.0 vCPU-hours."]}}